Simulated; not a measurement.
{"formula": "MnPd12Au3", "space_group": "P4/mmm", "property": "Mössbauer parameters", "of": {"nucleus": "197Au"}, "method": {"name": "r²SCAN", "program": "dft", "known_error": "Those of linear gold(I) were 11 to 38% too small, and those of square-planar gold(III) up to 1.9 mm/s off, most of all where the measured one is near zero. These runs use the DFT code's usual PAW data, as the ground state did."}, "notes": ["The hyperfine field rests on the calculated magnetic order, leaves out its orbital and dipolar parts, which can be as large, and isn't given as a value. It has hardly been tested at this nucleus, and may be several times off.", "Spin–orbit coupling is left out, which can move the gradients at and beside Au. In our tests it moved some heavy elements' by next to nothing, and Bi's in Bi₂Se₃ by over half.", "The gradients are those of the magnetic state, whose order, uneven filling of the orbitals or slight distortion can give a site a gradient or an asymmetry that the structure's symmetry forbids.", "The remaining notes are on the crystal's structure and ground state.", "r²SCAN can give a metal moments that are too large, or that the real one lacks, and can choose the wrong order."], "structure": {"cell": {"a": 3.944, "c": 15.823}, "sites": [["Mn", "1a", 0, 0, 0], ["Pd", "1c", 0.5, 0.5, 0], ["Pd", "1d", 0.5, 0.5, 0.5], ["Pd", "2h", 0.5, 0.5, 0.2469], ["Pd", "4i", 0, 0.5, 0.1204], ["Pd", "4i", 0, 0.5, 0.3739], ["Au", "1b", 0, 0, 0.5], ["Au", "2g", 0, 0, 0.2477]], "relaxed_in": "r²SCAN", "starting_structure": "a calculated one from the Alexandria database"}, "values": {"sites": {"Au1": {"isomer_shift_mm_per_s": null, "quadrupole_splitting_mm_per_s": -0.01, "Vzz_1e21_V_per_m2": -0.062, "asymmetry": 0, "Vzz_axis": "along c", "contact_hyperfine_field_T": null}, "Au2": {"isomer_shift_mm_per_s": null, "quadrupole_splitting_mm_per_s": 0.07, "Vzz_1e21_V_per_m2": 0.7, "asymmetry": 0, "Vzz_axis": "along c", "contact_hyperfine_field_T": null}}}, "ground_state": {"method": "r²SCAN", "program": "dft", "energy_above_hull_meV_per_atom": 1, "magnetic_order": "ferromagnetic"}, "notes_on_the_results": {"notes": ["The parameters are for atoms at rest. Velocities are for the γ ray of 77.3 keV. The splitting has the sign of eQVzz, for the ground level's tabulated quadrupole moment Q of +547 mb (Stone, IAEA, INDC(NDS)-0833, 2021). A site's number counts its element's sites in the structure's order.", "At Au1 the isomer shift comes out as +0.98 mm/s.", "At Au1 the calculation gives a contact hyperfine field of −3.2 T, counted as positive along the crystal's net spin moment.", "At Au2 the isomer shift comes out as +1.06 mm/s.", "At Au2 the calculation gives a contact hyperfine field of −6.6 T, counted as positive along the crystal's net spin moment.", "By Löwdin's projections in the DFT code, Au1's d orbitals hold 9.72 electrons, and dxy + dx²−y² − (dxz + dyz)/2 − dz² is 0.00, with z along the axis of Vzz; Au2's d orbitals hold 9.72 electrons, and dxy + dx²−y² − (dxz + dyz)/2 − dz² is 0.00, with z along the axis of Vzz. These counts move charge from anions to cations, so they compare only between sites with like neighbours, and to about 0.03 electron. A positive imbalance makes Vzz more positive, but uneven p orbitals, which aren't counted, often outweigh it.", "The isomer shift is against a source in Pt, from the density at the nucleus by a straight line that is fitted to the measured shifts of 12 sites. It misses those by nearly a fifth of their range, so the shift isn't given as a value."]}, "run_times": {"this_property": ["r²SCAN single point with electric field gradients (16 atoms, 768 k-points, spin-polarised): 3.3 min on 16 vCPUs (Intel Xeon).", "r²SCAN single point with electric field gradients on a coarser k-mesh as a check (16 atoms, 392 k-points, spin-polarised): 3.6 min on 4 vCPUs (Intel Xeon).", "r²SCAN single point (16 atoms, 1,152 k-points, spin-polarised): 3.4 min on 16 vCPUs (Intel Xeon).", "Together these used 2.0 vCPU-hours."]}}